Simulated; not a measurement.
{"formula": "Sr4PdO6", "space_group": "R-3c", "property": "electronic permittivity and Born charges", "method": {"name": "HSE06 perturbation theory, with the ions held, on the structure from r²SCAN", "program": "dft", "known_error": "In our tests of HSE06 on 19 crystals without moments, the electronic permittivity was typically 2% from the measured one, and at worst 35% too low."}, "notes": ["The indices and the reflectance, at normal incidence, hold well below the gap and above the vibrations, and the polarisability is by Clausius and Mossotti's relation. A single permittivity is a mean over directions, and the single index and the reflectance follow from the mean electronic permittivity. The principal indices are listed lowest first, and the birefringence is their spread.", "Tensors have x along a and y in the plane of a and b, and a Born tensor is that of the atom at its site's listed position, with a row for each direction of the field. An element's sites are numbered in the structure's order.", "The structure's stability wasn't tested in HSE06.", "The remaining notes are on the crystal's structure and ground state.", "In our tests on compounds of Rh, Ir, Pd, Pt or Au with oxygen or a halogen, the gap in r²SCAN was typically 30 to 50% narrower than HSE06's, which may itself be too wide."], "structure": {"cell": {"a": 9.724, "c": 11.901}, "sites": [["Sr", "6a", 0, 0, 0.25], ["Sr", "18e", 0.3696, 0, 0.25], ["Pd", "6b", 0, 0, 0], ["O", "36f", 0.0271, 0.1848, 0.4004]], "relaxed_in": "r²SCAN", "starting_structure": "a calculated one from the Materials Project"}, "values": {"electronic_permittivity": 4.28, "refractive_index": 2.07, "principal_refractive_indices": [2.051, 2.051, 2.103], "birefringence": 0.052, "reflectance_below_the_gap": 0.121, "electronic_polarisability_Å3_per_formula_unit": 20.3, "electronic_permittivity_tensor": [[4.21, 0, 0], [0, 4.21, 0], [0, 0, 4.42]], "born_charges_e": [{"site": "Sr1", "mean": 2.4, "tensor": [[1.6, 0, 0], [0, 1.6, 0], [0, 0, 3.99]]}, {"site": "Sr2", "mean": 2.61, "tensor": [[2.49, 0, 0], [0, 3.02, 0.6], [0, 0.47, 2.33]]}, {"site": "Pd", "mean": 2.4, "tensor": [[2.3, -0.01, 0], [0.01, 2.3, 0], [0, 0, 2.6]]}, {"site": "O", "mean": -2.11, "tensor": [[-1.7, 0.45, -0.31], [0.3, -2.36, 0.68], [-0.29, 0.64, -2.26]]}]}, "ground_state": {"method": "r²SCAN", "program": "dft", "energy_above_hull_meV_per_atom": 0, "magnetic_order": "none"}, "run_times": {"this_property": ["HSE06 single point (22 atoms, 3×3×3 k-mesh): 24 s on 16 vCPUs (AMD EPYC).", "HSE06 DFPT permittivity and Born charges with their ground state (22 atoms, 3×3×3 k-mesh, 4×4×4 k-mesh for the field's response in a reduced basis, 2×2×2 k-mesh for the exact exchange in that response): 21 min on 32 vCPUs (Intel Xeon).", "Together these used 11 vCPU-hours."]}}